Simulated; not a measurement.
{"formula": "Ba2SnAsP", "space_group": "P2_1/m", "property": "orbital make-up of the electronic states", "method": {"name": "r²SCAN+rVV10, with Löwdin's projections of the states", "program": "our DFT code", "known_error": "In our tests on 61 crystals, our DFT code and VASP agreed within 0.05 eV on a centre and 1 point on a share nine times in ten, but another choice of orbitals often changes a share by 10 to 60% of itself, and typically moves a centre by 0.1 eV, or by 0.3 for an early metal's d and 0.7 for a metal's p."}, "notes": ["Our DFT code projects the states on free atoms' orbitals, made orthogonal by Löwdin's method, and our own script averages over energy, so counts and shares are approximate.", "A shell's centre is the mean energy of the middle 80% of its filled states, over all its element's atoms, and its marks are the means around their 10% and 90% points. Its count includes its share of the bonds, so a formally empty shell has one too.", "Energies are from the valence-band top, and states are counted down to −17 eV. A shell may have gaps between its marks, so its centre is a mean and needn't be a level. Weight in a distant band can pull a mark far out, and the centre too.", "The shares of the highest filled and the lowest empty state are means over any states that are degenerate with them. Those within 0.3 eV can differ, since a flatter band nearby can outweigh that state.", "The rest of the states lies in shells that aren't named, such as most elements' outer s, or in no orbital, as between the atoms. Most metals' empty p shells aren't projected on, so their neighbours' counts and shares take in part of that weight.", "The empty d shell of Ba is projected on for the shares, and not for the counts.", "The d shell of Ba is wide enough to take in part of the neighbours' states, so its weight in the filled states can be too high.", "These states are calculated without spin–orbit coupling, which would split Ba 5p and Sn 5p."], "caution": "The crystal's structure or ground state is in some doubt; see the notes after the results.", "values": {"filled_shells": {"Ba 5p": {"electrons_per_atom": 6.0, "centre_eV": -13.66, "lower_mark_eV": -14.1, "upper_mark_eV": -12.8}, "Sn 5s": {"electrons_per_atom": 1.6, "centre_eV": -7.21, "lower_mark_eV": -11.1, "upper_mark_eV": -2.5}, "Sn 5p": {"electrons_per_atom": 2.7, "centre_eV": null, "lower_mark_eV": null, "upper_mark_eV": -0.8}, "As 4s": {"electrons_per_atom": 1.8, "centre_eV": -9.88, "lower_mark_eV": -11.3, "upper_mark_eV": -7.0}, "As 4p": {"electrons_per_atom": 4.5, "centre_eV": -1.69, "lower_mark_eV": -4.0, "upper_mark_eV": -0.6}, "P 3p": {"electrons_per_atom": 4.2, "centre_eV": -2.33, "lower_mark_eV": -5.1, "upper_mark_eV": -0.8}}, "shares_within_0.3_eV_of_the_valence_band_top_percent": {"As 4p": 33, "P 3p": 31, "Ba 5d": 17, "Sn 5p": 9, "Sn 5s": 6, "the rest": 5}, "shares_within_0.3_eV_of_the_conduction_band_bottom_percent": {"P 3p": 26, "Ba 5d": 24, "Sn 5p": 20, "Sn 5s": 10, "As 4p": 4, "the rest": 16}, "shares_of_the_highest_filled_state_percent": {"P 3p": 35, "As 4p": 28, "Ba 5d": 15, "Sn 5p": 9, "Sn 5s": 8, "the rest": 5}, "shares_of_the_lowest_empty_state_percent": {"P 3p": 39, "Ba 5d": 22, "Sn 5s": 13, "Sn 5p": 10, "the rest": 15}}, "structure": {"cell": {"a": 8.172, "b": 4.333, "c": 9.141, "beta": 89.96}, "sites": [["Ba", "2e", 0.2142, 0.25, 0.4702], ["Ba", "2e", 0.2402, 0.25, 0.9947], ["Sn", "2e", 0.5792, 0.25, 0.3086], ["As", "2e", 0.8973, 0.25, 0.2513], ["P", "2e", 0.5718, 0.25, 0.8017]], "relaxed_in": "r²SCAN+rVV10", "starting_structure": "a calculated one from the Alexandria database"}, "ground_state": {"method": "r²SCAN+rVV10", "program": "our DFT code", "energy_above_hull_meV_per_atom": 92, "magnetic_order": "none"}, "notes_on_the_results": {"notes": ["Part of Sn 5p lies far down, among the s bands, which pull its lower mark down to −10.7 eV, and can pull its centre too, which comes out at −3.41 eV, so neither is given as a value.", "The highest energy at which Ba 5p holds most of the states is −13.19 eV, and the next band begins 1.95 eV above that.", "The remaining notes are on the crystal's structure and ground state.", "The crystal's relaxation moved far from the starting structure.", "In r²SCAN+rVV10, a gap as narrow as this crystal's is often half the real one, or less."]}, "run_times": {"this_property": ["Our DFT code, r²SCAN+rVV10 single point with density of states, 2 runs (10 atoms, 112 k-points, 546-point k-mesh for the density of states): 31 to 34 s each on 16 vCPUs (AMD EPYC).", "Of these, the runs added for the analysis of the shells (methods run: r²SCAN+rVV10) used 8.3 vCPU-minutes.", "Of these, the runs added for the analysis of the band edges (methods run: r²SCAN+rVV10) used 9.1 vCPU-minutes.", "A calculation may also rest on runs that weren't added for it."]}}